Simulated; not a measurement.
{"formula": "MnFeCl6", "space_group": "C2/m", "property": "band gap", "method": {"name": "HSE06, without phonons or spin–orbit coupling", "program": "dft", "known_error": "In our tests on 44 magnetic insulators of 3d metals, HSE06 missed the measured gap, mostly an edge of absorption, by 0.7 eV on average, and was usually too wide."}, "notes": ["The least direct gap is taken within one spin.", "HSE06 can hold up moments and open a false gap in a compound that is really a metal, as many with one d electron or a mixed valence are.", "Coordinates of k are in the reciprocal axes of the conventional cell.", "The remaining notes are on the crystal's structure and ground state.", "r²SCAN+U+rVV10 can choose the wrong magnetic order, or give one to a crystal that really has none."], "values": {"band_gap_eV": 1.45, "gap_type": "indirect", "valence_top_at": "zone-boundary point k = (0, 1, 0)", "conduction_bottom_at": "zone-boundary point k = (0, 1, 0.5)", "least_direct_gap_eV": 1.85, "least_direct_gap_at": "Γ", "sizes_of_the_largest_moments_within_atomic_spheres_μB": {"Fe": 4.04, "Mn": 3.74, "Cl": 0.12}}, "structure": {"cell": {"a": 5.985, "b": 10.565, "c": 5.992, "beta": 109.33}, "sites": [["Mn", "2a", 0, 0, 0], ["Fe", "2d", 0, 0.5, 0.5], ["Cl", "4i", 0.266, 0, 0.7386], ["Cl", "8j", 0.2355, 0.1535, 0.2399]], "relaxed_in": "r²SCAN+U+rVV10 (U = 1.7 eV on Mn and 2.5 eV on Fe)", "starting_structure": "a calculated one from the Alexandria database"}, "ground_state": {"method": "r²SCAN+U+rVV10", "program": "dft", "energy_above_hull_meV_per_atom": 52, "band_gap_eV": 0.49, "magnetic_order": "ferrimagnetic"}, "notes_on_the_results": {"notes": ["Both edges belong to the minority spin."]}, "run_times": {"this_property": ["HSE06 single point with band energies (8 atoms, 36 k-points, bands at 8 k-points, spin-polarised): 11 s on 16 vCPUs (AMD EPYC)."]}}